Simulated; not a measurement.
{"formula": "C7H7Cl2CuNO", "space_group": "P-1", "property": "effective masses", "method": {"name": "r²SCAN+rVV10 without spin–orbit coupling or phonons, as the bare bands' conductivity masses, averaged over each edge's carriers at 300 K", "program": "The DFT code and BoltzTraP2 26.3.1"}, "notes": ["A carrier's mass is the harmonic mean over directions.", "The distance to the next band is the least at one k-point, among the states within 0.1 eV of the edge.", "A density-of-states mass is that of one band with both spins which would hold as many carriers.", "The moments are held in their order, which a real crystal may have lost at 300 K. Another order, even of nearly the same energy, can halve or double a heavy mass.", "Values are capped at 50 mₑ. A heavier mass is only rough, and the interpolation's noise can make it far too light.", "Coordinates of k are in the reciprocal axes of the conventional cell.", "The remaining notes are on the crystal's structure and ground state.", "r²SCAN binds monovalent Cu in oxides too weakly against divalent Cu and the metal, by about 0.1 eV for each Cu atom in our test against measurement. So it makes Cu₂O unstable against CuO and Cu, though the real one is stable. r²SCAN binds monovalent Cu in halides too weakly against divalent Cu and the metal, by 0.3 to 0.5 eV for each Cu atom in our tests against measurement. So it makes the real CuCl, CuBr and CuI unstable, and halides with less Cu too stable.", "Without a U, the gap in r²SCAN+rVV10 of a compound with moments on an open d shell can be several times too narrow.", "r²SCAN+rVV10 can choose the wrong magnetic order, or give one to a crystal that really has none."], "caution": "Some of these results are doubtful; see the notes after them.", "structure": {"cell": {"a": 7.668, "b": 7.87, "c": 8.222, "alpha": 103.22, "beta": 112.06, "gamma": 105.14}, "sites": [["N", "2i", 0.1069, 0.3345, 0.2019], ["H", "2i", 0.0761, 0.3308, 0.7847], ["H", "2i", 0.2169, 0.1025, 0.6561], ["H", "2i", 0.2474, 0.9482, 0.328], ["H", "2i", 0.2963, 0.5024, 0.1289], ["H", "2i", 0.3319, 0.045, 0.092], ["H", "2i", 0.3539, 0.9544, 0.6617], ["H", "2i", 0.3792, 0.1015, 0.8766], ["Cu", "2i", 0.2635, 0.4655, 0.4812], ["C", "2i", 0.0311, 0.284, 0.8821], ["C", "2i", 0.0663, 0.8161, 0.8576], ["C", "2i", 0.0977, 0.8548, 0.7014], ["C", "2i", 0.1468, 0.8691, 0.1793], ["C", "2i", 0.1556, 0.3823, 0.0749], ["C", "2i", 0.1961, 0.9223, 0.047], ["C", "2i", 0.2737, 0.0139, 0.7297], ["O", "2i", 0.0358, 0.2499, 0.4615], ["Cl", "2i", 0.3553, 0.6062, 0.7852], ["Cl", "2i", 0.4821, 0.7161, 0.4741]], "relaxed_in": "r²SCAN+rVV10", "starting_structure": "a measured one from the Crystallography Open Database"}, "values": {"electron_mass_mₑ": 30, "electron_masses_by_direction_mₑ": {"at 4° from [111]": 12, "at 14° from [11−1]": "over 50", "at 8° from [1−10]": "over 50"}, "electron_density_of_states_mass_mₑ": 14, "effective_density_of_conduction_states_at_300_K_per_cm3": 1.3e+21, "conduction_bottom_at": "zone-boundary point k = (0, 0, 0.5)", "distance_to_the_next_conduction_band_of_its_spin_eV": 0.0, "distance_to_the_conduction_bottom_of_the_other_spin_eV": 0.36, "hole_mass_mₑ": 19, "hole_masses_by_direction_mₑ": {"at 20° from [110]": 11, "at 24° from [101]": 24, "at 11° from [1−1−1]": 37}, "hole_density_of_states_mass_mₑ": 10, "effective_density_of_valence_states_at_300_K_per_cm3": 8.4e+20, "valence_top_at": "zone-boundary point k = (0.5, 0, −0.5)", "distance_to_the_next_valence_band_of_its_spin_eV": 0.0, "distance_to_the_valence_top_of_the_other_spin_eV": 0.02}, "ground_state": {"method": "r²SCAN+rVV10", "program": "dft", "energy_above_hull_meV_per_atom": 213, "magnetic_order": "ferromagnetic", "kind_of_order_is_decided_in_this_method": false}, "notes_on_the_results": {"notes": ["Electrons, whose edge lies at the zone-boundary point k = (0, 0, 0.5): 11.6 mₑ at 4° from [111], 93 at 14° from [11−1] and 280 at 8° from [1−10], with a harmonic mean of 29.8. Their density-of-states mass, that of one band with both spins which would hold as many carriers as all their valleys do, is 13.9 mₑ. At the edge's own wavevector, the next band of its spin lies 0.01 eV higher. Among the states within 0.1 eV of the edge, that vertical distance falls to zero. The other spin's edge lies about 0.36 eV higher.", "HSE06 puts the conduction bottom at zone-boundary point k = (0.5, 0, −0.5), so the electrons' masses may differ from these.", "The gap of these bands, 1.51 eV, is well under HSE06's, 3.12, but HSE06 can overstate the gaps of such compounds, so either may be the nearer.", "The remaining notes are on the crystal's structure and ground state.", "Its volume ends 6% smaller than in the measured structure from which it began. The calculation leaves out thermal and zero-point expansion.", "The magnetic order is undecided, since the lowest states are too close to rank with confidence.", "The gap depends on the order: in r²SCAN+rVV10 and on the same k-points, another state, with opposed spins and no net moment, has a gap that is 0.05 eV wider."], "on_the_method": {"known_error": "We have no test on magnets or on crystals of molecules or on bands as narrow as its electrons' and holes', whose masses depend strongly on the functional, and whose real carriers often hop as small polarons."}}, "run_times": {"this_property": ["r²SCAN+rVV10 single point with band energies, 5 runs (38 atoms, 120 k-points, spin-polarised): from 42 s (bands at 2 k-points) to 2.0 min (bands at 320 k-points) on 16 vCPUs, summing to 5.4 min.", "BoltzTraP2, band interpolation and Boltzmann transport (38 atoms, 9 bands, 298 irreducible k-points): 4 s on 4 vCPUs (Intel Xeon).", "Together these used 87 vCPU-minutes."]}}